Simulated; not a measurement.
{"series": "A molecule breaks one of a surface atom's bonds (the etchant: HF; the proton's relay: a group of the surface; the surface: β-Si₃N₄(0001) with 6.0 NH₂ and 6.0 NH per nm²; the site: 1; the atom's end groups: F; the atom's bonds to the solid: 3; the kind of bond: one to the solid)", "what_changes": "the bond", "about": "These values are gathered from the members' own records, and the series may have further members that aren't given here. A pair of members is compared in the methods that have both. The methods disagree on it if two put it in opposite orders, each by more than any stated margin, and it's otherwise too close to tell if one is within that margin. Signs are counted likewise. A percentage is null where the mean size is within the margin. Agreement between methods doesn't show that they're right.", "quantities": [{"quantity": "the barrier from the lowest earlier minimum on the surface to the saddle, in eV", "methods_and_checks": ["Plane-wave PAW DFT on slabs in the DFT code, with no zero-point terms. A learned potential proposed the structures, r²SCAN+rVV10 converged them, and any other method is a single point on those. Where 17 saddles from the same search were set against experiments, mostly for small molecules on silicon and metals, r²SCAN+rVV10's energy from the gas was off by 0.38 eV on average (70% of their mean size), and too low in 16. Against seven measured activation energies of eliminations from silanes, halodisilanes and germanes in the gas, r²SCAN+rVV10 with zero-point terms was off by 0.18 eV on average (8%), and missed our mark on the changes between like reactions (0.28 eV off, or about 100% of their mean size). On those molecules ωB97M-V (7%) and CCSD(T) (5%) met our marks. The highest step of one atom's removal didn't predict the measured activation energies of eight whole etches of Si and SiO₂, and missed our mark. Three of those, all by halogens or their atoms, had a stage for which no path to a stable product was found, and the other five were off by 0.8 eV on average (about 80%). RPBE has no dispersion term, so can put a state that dispersion binds, as it does a large adsorbed molecule, far too high. The methods' agreement is therefore also counted without it. A value “on a cluster” is a hybrid's on the slab, corrected to the named method on a cluster that is cut from it, and so isn't independent of that hybrid's."], "members": [{"member": "to *N (a back bond)", "note": "Its own record lists a doubt.", "r²SCAN+rVV10": 2.19, "CCSD(T) on a cluster": 2.35, "HSE06-D3(BJ)": 2.31, "rev-vdW-DF2": 2.14, "RPBE": 2.25, "ωB97M-V": 2.27}, {"member": "to *NH (a back bond)", "note": "Its own record lists a doubt. The bond may stay as a dative one, so this is an addition across it.", "r²SCAN+rVV10": 1.33, "CCSD(T) on a cluster": 1.49, "HSE06-D3(BJ)": 1.4, "rev-vdW-DF2": 1.32, "RPBE": 1.53, "ωB97M-V": 1.44}], "agreement": {"margin": 0.03, "all methods but CCSD(T) on a cluster and RPBE": {"on_each_member's_sign": {"agree": 2, "disagree": 0}, "on_each_pair's_order": {"agree": 1, "disagree": 0}}, "all methods": {"on_each_member's_sign": {"agree": 2, "disagree": 0}, "on_each_pair's_order": {"agree": 1, "disagree": 0}}, "HSE06-D3(BJ) against r²SCAN+rVV10": {"on_each_member's_sign": {"agree": 2, "disagree": 0}, "on_each_pair's_order": {"agree": 1, "disagree": 0}, "mean_difference": 0.095, "mean_absolute_difference_as_percent_of_the_mean_size": 5.4, "mean_absolute_difference_in_changes_between_members_as_percent_of_their_mean_size": 5.8}, "rev-vdW-DF2 against r²SCAN+rVV10": {"on_each_member's_sign": {"agree": 2, "disagree": 0}, "on_each_pair's_order": {"agree": 1, "disagree": 0}, "mean_difference": -0.03, "mean_absolute_difference_as_percent_of_the_mean_size": 1.7, "mean_absolute_difference_in_changes_between_members_as_percent_of_their_mean_size": 4.7}, "ωB97M-V against r²SCAN+rVV10": {"on_each_member's_sign": {"agree": 2, "disagree": 0}, "on_each_pair's_order": {"agree": 1, "disagree": 0}, "mean_difference": 0.095, "mean_absolute_difference_as_percent_of_the_mean_size": 5.4, "mean_absolute_difference_in_changes_between_members_as_percent_of_their_mean_size": 3.5}, "CCSD(T) on a cluster against r²SCAN+rVV10": {"on_each_member's_sign": {"agree": 2, "disagree": 0}, "on_each_pair's_order": {"agree": 1, "disagree": 0}, "mean_difference": 0.16, "mean_absolute_difference_as_percent_of_the_mean_size": 9.1, "mean_absolute_difference_in_changes_between_members_as_percent_of_their_mean_size": 0.0}, "RPBE against r²SCAN+rVV10": {"on_each_member's_sign": {"agree": 2, "disagree": 0}, "on_each_pair's_order": {"agree": 1, "disagree": 0}, "mean_difference": 0.13, "mean_absolute_difference_as_percent_of_the_mean_size": 7.4, "mean_absolute_difference_in_changes_between_members_as_percent_of_their_mean_size": 16.3}}}, {"quantity": "the largest rise on the whole way from the reactants to the products, any desorption included, in eV", "methods_and_checks": ["Plane-wave PAW DFT on slabs in the DFT code, with no zero-point terms. A learned potential proposed the structures, r²SCAN+rVV10 converged them, and any other method is a single point on those. Where 17 saddles from the same search were set against experiments, mostly for small molecules on silicon and metals, r²SCAN+rVV10's energy from the gas was off by 0.38 eV on average (70% of their mean size), and too low in 16. Against seven measured activation energies of eliminations from silanes, halodisilanes and germanes in the gas, r²SCAN+rVV10 with zero-point terms was off by 0.18 eV on average (8%), and missed our mark on the changes between like reactions (0.28 eV off, or about 100% of their mean size). On those molecules ωB97M-V (7%) and CCSD(T) (5%) met our marks. The highest step of one atom's removal didn't predict the measured activation energies of eight whole etches of Si and SiO₂, and missed our mark. Three of those, all by halogens or their atoms, had a stage for which no path to a stable product was found, and the other five were off by 0.8 eV on average (about 80%). RPBE has no dispersion term, so can put a state that dispersion binds, as it does a large adsorbed molecule, far too high. The methods' agreement is therefore also counted without it. A value “on a cluster” is a hybrid's on the slab, corrected to the named method on a cluster that is cut from it, and so isn't independent of that hybrid's."], "members": [{"member": "to *N (a back bond)", "note": "Its own record lists a doubt.", "r²SCAN+rVV10": 2.19, "CCSD(T) on a cluster": 2.35, "HSE06-D3(BJ)": 2.31, "rev-vdW-DF2": 2.14, "RPBE": 2.25, "ωB97M-V": 2.27}, {"member": "to *NH (a back bond)", "note": "Its own record lists a doubt. The bond may stay as a dative one, so this is an addition across it.", "r²SCAN+rVV10": 1.33, "CCSD(T) on a cluster": 1.49, "HSE06-D3(BJ)": 1.4, "rev-vdW-DF2": 1.32, "RPBE": 1.53, "ωB97M-V": 1.44}], "agreement": {"margin": 0.03, "all methods but CCSD(T) on a cluster and RPBE": {"on_each_member's_sign": {"agree": 2, "disagree": 0}, "on_each_pair's_order": {"agree": 1, "disagree": 0}}, "all methods": {"on_each_member's_sign": {"agree": 2, "disagree": 0}, "on_each_pair's_order": {"agree": 1, "disagree": 0}}, "HSE06-D3(BJ) against r²SCAN+rVV10": {"on_each_member's_sign": {"agree": 2, "disagree": 0}, "on_each_pair's_order": {"agree": 1, "disagree": 0}, "mean_difference": 0.095, "mean_absolute_difference_as_percent_of_the_mean_size": 5.4, "mean_absolute_difference_in_changes_between_members_as_percent_of_their_mean_size": 5.8}, "rev-vdW-DF2 against r²SCAN+rVV10": {"on_each_member's_sign": {"agree": 2, "disagree": 0}, "on_each_pair's_order": {"agree": 1, "disagree": 0}, "mean_difference": -0.03, "mean_absolute_difference_as_percent_of_the_mean_size": 1.7, "mean_absolute_difference_in_changes_between_members_as_percent_of_their_mean_size": 4.7}, "ωB97M-V against r²SCAN+rVV10": {"on_each_member's_sign": {"agree": 2, "disagree": 0}, "on_each_pair's_order": {"agree": 1, "disagree": 0}, "mean_difference": 0.095, "mean_absolute_difference_as_percent_of_the_mean_size": 5.4, "mean_absolute_difference_in_changes_between_members_as_percent_of_their_mean_size": 3.5}, "CCSD(T) on a cluster against r²SCAN+rVV10": {"on_each_member's_sign": {"agree": 2, "disagree": 0}, "on_each_pair's_order": {"agree": 1, "disagree": 0}, "mean_difference": 0.16, "mean_absolute_difference_as_percent_of_the_mean_size": 9.1, "mean_absolute_difference_in_changes_between_members_as_percent_of_their_mean_size": 0.0}, "RPBE against r²SCAN+rVV10": {"on_each_member's_sign": {"agree": 2, "disagree": 0}, "on_each_pair's_order": {"agree": 1, "disagree": 0}, "mean_difference": 0.13, "mean_absolute_difference_as_percent_of_the_mean_size": 7.4, "mean_absolute_difference_in_changes_between_members_as_percent_of_their_mean_size": 16.3}}}, {"quantity": "the saddle's energy from the gas, in eV", "methods_and_checks": ["Plane-wave PAW DFT on slabs in the DFT code, with no zero-point terms. A learned potential proposed the structures, r²SCAN+rVV10 converged them, and any other method is a single point on those. Where 17 saddles from the same search were set against experiments, mostly for small molecules on silicon and metals, r²SCAN+rVV10's energy from the gas was off by 0.38 eV on average (70% of their mean size), and too low in 16. Against seven measured activation energies of eliminations from silanes, halodisilanes and germanes in the gas, r²SCAN+rVV10 with zero-point terms was off by 0.18 eV on average (8%), and missed our mark on the changes between like reactions (0.28 eV off, or about 100% of their mean size). On those molecules ωB97M-V (7%) and CCSD(T) (5%) met our marks. The highest step of one atom's removal didn't predict the measured activation energies of eight whole etches of Si and SiO₂, and missed our mark. Three of those, all by halogens or their atoms, had a stage for which no path to a stable product was found, and the other five were off by 0.8 eV on average (about 80%). RPBE has no dispersion term, so can put a state that dispersion binds, as it does a large adsorbed molecule, far too high. The methods' agreement is therefore also counted without it. A value “on a cluster” is a hybrid's on the slab, corrected to the named method on a cluster that is cut from it, and so isn't independent of that hybrid's."], "members": [{"member": "to *N (a back bond)", "note": "Its own record lists a doubt.", "r²SCAN+rVV10": 1.37, "CCSD(T) on a cluster": 1.72, "HSE06-D3(BJ)": 1.59, "rev-vdW-DF2": 1.4, "RPBE": 1.85, "ωB97M-V": 1.61}, {"member": "to *NH (a back bond)", "note": "Its own record lists a doubt. The bond may stay as a dative one, so this is an addition across it.", "r²SCAN+rVV10": 0.51, "CCSD(T) on a cluster": 0.85, "HSE06-D3(BJ)": 0.69, "rev-vdW-DF2": 0.58, "RPBE": 1.13, "ωB97M-V": 0.78}], "agreement": {"margin": 0.03, "all methods but CCSD(T) on a cluster and RPBE": {"on_each_member's_sign": {"agree": 2, "disagree": 0}, "on_each_pair's_order": {"agree": 1, "disagree": 0}}, "all methods": {"on_each_member's_sign": {"agree": 2, "disagree": 0}, "on_each_pair's_order": {"agree": 1, "disagree": 0}}, "HSE06-D3(BJ) against r²SCAN+rVV10": {"on_each_member's_sign": {"agree": 2, "disagree": 0}, "on_each_pair's_order": {"agree": 1, "disagree": 0}, "mean_difference": 0.2, "mean_absolute_difference_as_percent_of_the_mean_size": 21.3, "mean_absolute_difference_in_changes_between_members_as_percent_of_their_mean_size": 4.7}, "rev-vdW-DF2 against r²SCAN+rVV10": {"on_each_member's_sign": {"agree": 2, "disagree": 0}, "on_each_pair's_order": {"agree": 1, "disagree": 0}, "mean_difference": 0.05, "mean_absolute_difference_as_percent_of_the_mean_size": 5.3, "mean_absolute_difference_in_changes_between_members_as_percent_of_their_mean_size": 4.7}, "ωB97M-V against r²SCAN+rVV10": {"on_each_member's_sign": {"agree": 2, "disagree": 0}, "on_each_pair's_order": {"agree": 1, "disagree": 0}, "mean_difference": 0.255, "mean_absolute_difference_as_percent_of_the_mean_size": 27.1, "mean_absolute_difference_in_changes_between_members_as_percent_of_their_mean_size": 3.5}, "CCSD(T) on a cluster against r²SCAN+rVV10": {"on_each_member's_sign": {"agree": 2, "disagree": 0}, "on_each_pair's_order": {"agree": 1, "disagree": 0}, "mean_difference": 0.345, "mean_absolute_difference_as_percent_of_the_mean_size": 36.7, "mean_absolute_difference_in_changes_between_members_as_percent_of_their_mean_size": 1.2}, "RPBE against r²SCAN+rVV10": {"on_each_member's_sign": {"agree": 2, "disagree": 0}, "on_each_pair's_order": {"agree": 1, "disagree": 0}, "mean_difference": 0.55, "mean_absolute_difference_as_percent_of_the_mean_size": 58.5, "mean_absolute_difference_in_changes_between_members_as_percent_of_their_mean_size": 16.3}}}, {"quantity": "the adsorption energy, in eV", "methods_and_checks": ["Plane-wave PAW DFT on slabs in the DFT code, with no zero-point terms. A learned potential proposed the structures, r²SCAN+rVV10 converged them, and any other method is a single point on those. Where 17 saddles from the same search were set against experiments, mostly for small molecules on silicon and metals, r²SCAN+rVV10's energy from the gas was off by 0.38 eV on average (70% of their mean size), and too low in 16. Against seven measured activation energies of eliminations from silanes, halodisilanes and germanes in the gas, r²SCAN+rVV10 with zero-point terms was off by 0.18 eV on average (8%), and missed our mark on the changes between like reactions (0.28 eV off, or about 100% of their mean size). On those molecules ωB97M-V (7%) and CCSD(T) (5%) met our marks. The highest step of one atom's removal didn't predict the measured activation energies of eight whole etches of Si and SiO₂, and missed our mark. Three of those, all by halogens or their atoms, had a stage for which no path to a stable product was found, and the other five were off by 0.8 eV on average (about 80%). RPBE has no dispersion term, so can put a state that dispersion binds, as it does a large adsorbed molecule, far too high. The methods' agreement is therefore also counted without it. A value “on a cluster” is a hybrid's on the slab, corrected to the named method on a cluster that is cut from it, and so isn't independent of that hybrid's."], "members": [{"member": "to *N (a back bond)", "note": "Its own record lists a doubt.", "r²SCAN+rVV10": -0.82, "CCSD(T) on a cluster": -0.63, "HSE06-D3(BJ)": -0.71, "rev-vdW-DF2": -0.74, "RPBE": -0.4, "ωB97M-V": -0.66}, {"member": "to *NH (a back bond)", "note": "Its own record lists a doubt. The bond may stay as a dative one, so this is an addition across it.", "r²SCAN+rVV10": -0.82, "CCSD(T) on a cluster": -0.64, "HSE06-D3(BJ)": -0.72, "rev-vdW-DF2": -0.74, "RPBE": -0.4, "ωB97M-V": -0.66}], "agreement": {"margin": 0.03, "all methods but CCSD(T) on a cluster and RPBE": {"on_each_member's_sign": {"agree": 2, "disagree": 0}, "on_each_pair's_order": {"agree": 0, "disagree": 0, "too_close_to_tell": 1}}, "all methods": {"on_each_member's_sign": {"agree": 2, "disagree": 0}, "on_each_pair's_order": {"agree": 0, "disagree": 0, "too_close_to_tell": 1}}, "HSE06-D3(BJ) against r²SCAN+rVV10": {"on_each_member's_sign": {"agree": 2, "disagree": 0}, "on_each_pair's_order": {"agree": 0, "disagree": 0, "too_close_to_tell": 1}, "mean_difference": 0.105, "mean_absolute_difference_as_percent_of_the_mean_size": 12.8, "mean_absolute_difference_in_changes_between_members_as_percent_of_their_mean_size": null}, "rev-vdW-DF2 against r²SCAN+rVV10": {"on_each_member's_sign": {"agree": 2, "disagree": 0}, "on_each_pair's_order": {"agree": 0, "disagree": 0, "too_close_to_tell": 1}, "mean_difference": 0.08, "mean_absolute_difference_as_percent_of_the_mean_size": 9.8, "mean_absolute_difference_in_changes_between_members_as_percent_of_their_mean_size": null}, "ωB97M-V against r²SCAN+rVV10": {"on_each_member's_sign": {"agree": 2, "disagree": 0}, "on_each_pair's_order": {"agree": 0, "disagree": 0, "too_close_to_tell": 1}, "mean_difference": 0.16, "mean_absolute_difference_as_percent_of_the_mean_size": 19.5, "mean_absolute_difference_in_changes_between_members_as_percent_of_their_mean_size": null}, "CCSD(T) on a cluster against r²SCAN+rVV10": {"on_each_member's_sign": {"agree": 2, "disagree": 0}, "on_each_pair's_order": {"agree": 0, "disagree": 0, "too_close_to_tell": 1}, "mean_difference": 0.185, "mean_absolute_difference_as_percent_of_the_mean_size": 22.6, "mean_absolute_difference_in_changes_between_members_as_percent_of_their_mean_size": null}, "RPBE against r²SCAN+rVV10": {"on_each_member's_sign": {"agree": 2, "disagree": 0}, "on_each_pair's_order": {"agree": 0, "disagree": 0, "too_close_to_tell": 1}, "mean_difference": 0.42, "mean_absolute_difference_as_percent_of_the_mean_size": 51.2, "mean_absolute_difference_in_changes_between_members_as_percent_of_their_mean_size": null}}}, {"quantity": "the reaction energy, in eV", "methods_and_checks": ["Plane-wave PAW DFT on slabs in the DFT code, with no zero-point terms. A learned potential proposed the structures, r²SCAN+rVV10 converged them, and any other method is a single point on those. Where 17 saddles from the same search were set against experiments, mostly for small molecules on silicon and metals, r²SCAN+rVV10's energy from the gas was off by 0.38 eV on average (70% of their mean size), and too low in 16. Against seven measured activation energies of eliminations from silanes, halodisilanes and germanes in the gas, r²SCAN+rVV10 with zero-point terms was off by 0.18 eV on average (8%), and missed our mark on the changes between like reactions (0.28 eV off, or about 100% of their mean size). On those molecules ωB97M-V (7%) and CCSD(T) (5%) met our marks. The highest step of one atom's removal didn't predict the measured activation energies of eight whole etches of Si and SiO₂, and missed our mark. Three of those, all by halogens or their atoms, had a stage for which no path to a stable product was found, and the other five were off by 0.8 eV on average (about 80%). RPBE has no dispersion term, so can put a state that dispersion binds, as it does a large adsorbed molecule, far too high. The methods' agreement is therefore also counted without it. A value “on a cluster” is a hybrid's on the slab, corrected to the named method on a cluster that is cut from it, and so isn't independent of that hybrid's."], "members": [{"member": "to *N (a back bond)", "note": "Its own record lists a doubt. It's to the lowest product found, which is at another bond or site than the path. The path's own is +0.01 eV in r²SCAN+rVV10.", "r²SCAN+rVV10": -0.34, "CCSD(T) on a cluster": -0.21, "HSE06-D3(BJ)": -0.13, "rev-vdW-DF2": -0.18, "RPBE": 0.13, "ωB97M-V": -0.24}, {"member": "to *NH (a back bond)", "note": "Its own record lists a doubt. The bond may stay as a dative one, so this is an addition across it.", "r²SCAN+rVV10": 0.05, "CCSD(T) on a cluster": 0.28, "HSE06-D3(BJ)": 0.2, "rev-vdW-DF2": 0.16, "RPBE": 0.65, "ωB97M-V": 0.21}], "agreement": {"margin": 0.03, "all methods but CCSD(T) on a cluster and RPBE": {"on_each_member's_sign": {"agree": 2, "disagree": 0}, "on_each_pair's_order": {"agree": 1, "disagree": 0}}, "all methods": {"on_each_member's_sign": {"agree": 1, "disagree": 1}, "on_each_pair's_order": {"agree": 1, "disagree": 0}}, "HSE06-D3(BJ) against r²SCAN+rVV10": {"on_each_member's_sign": {"agree": 2, "disagree": 0}, "on_each_pair's_order": {"agree": 1, "disagree": 0}, "mean_difference": 0.18, "mean_absolute_difference_as_percent_of_the_mean_size": 92.3, "mean_absolute_difference_in_changes_between_members_as_percent_of_their_mean_size": 15.4}, "rev-vdW-DF2 against r²SCAN+rVV10": {"on_each_member's_sign": {"agree": 2, "disagree": 0}, "on_each_pair's_order": {"agree": 1, "disagree": 0}, "mean_difference": 0.135, "mean_absolute_difference_as_percent_of_the_mean_size": 69.2, "mean_absolute_difference_in_changes_between_members_as_percent_of_their_mean_size": 12.8}, "ωB97M-V against r²SCAN+rVV10": {"on_each_member's_sign": {"agree": 2, "disagree": 0}, "on_each_pair's_order": {"agree": 1, "disagree": 0}, "mean_difference": 0.13, "mean_absolute_difference_as_percent_of_the_mean_size": 66.7, "mean_absolute_difference_in_changes_between_members_as_percent_of_their_mean_size": 15.4}, "CCSD(T) on a cluster against r²SCAN+rVV10": {"on_each_member's_sign": {"agree": 2, "disagree": 0}, "on_each_pair's_order": {"agree": 1, "disagree": 0}, "mean_difference": 0.18, "mean_absolute_difference_as_percent_of_the_mean_size": 92.3, "mean_absolute_difference_in_changes_between_members_as_percent_of_their_mean_size": 25.6}, "RPBE against r²SCAN+rVV10": {"on_each_member's_sign": {"agree": 1, "disagree": 1}, "on_each_pair's_order": {"agree": 1, "disagree": 0}, "mean_difference": 0.535, "mean_absolute_difference_as_percent_of_the_mean_size": 274.4, "mean_absolute_difference_in_changes_between_members_as_percent_of_their_mean_size": 33.3}}}]}